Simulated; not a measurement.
{"formula": "VHSe", "space_group": "P2_1/m", "property": "relaxed structure and formation energy", "method": {"name": "r²SCAN+rVV10", "program": "dft", "known_error": "On layered crystals in our tests, it missed measured formation enthalpies by 0.08 eV per atom and volumes by 1.9% on average. Its competing phases and elements may have used any of our builds. Put on one zero, their energies agreed within 0.13 meV per atom in nine of ten, but about one magnetic run in fifty ended in another state."}, "notes": ["A learned potential took the relaxation's first steps, and DFT finished it. No distortion of lower symmetry was looked for, except any that an order of spins or orbitals brings, so the crystal may be unstable against one.", "The hull is built from a list of measured and predicted phases of these elements, in the same method. Most of those were relaxed by a learned potential and then loosely by DFT, which in a few left the potential's cell as it was.", "In our tests the cohesive energies of 22 transition metals missed by 0.4 eV per atom on average, and a compound carries its elements' errors in proportion.", "The formation energy leaves out zero-point energy, which matters with so much hydrogen.", "The formation energy is relative to bcc V, H₂ molecules and trigonal Se.", "Our list of phases has no other structure of this formula, so none was compared."], "caution": "Some of these results are doubtful; see the notes after them.", "structure": {"cell": {"a": 4.549, "b": 3.061, "c": 6.289, "beta": 101.74}, "sites": [["V", "2e", 0.24, 0.25, 0.001], ["H", "2e", 0.6381, 0.25, 0.1285], ["Se", "2e", 0.8159, 0.25, 0.7064]], "relaxed_in": "r²SCAN+rVV10", "before_relaxation": {"source": "a calculated one from the Alexandria database", "space_group": "P2_1/m", "cell": {"a": 4.598, "b": 3.064, "c": 6.73, "beta": 101.56}, "sites": [["V", "2e", 0.2442, 0.25, 0.0018], ["H", "2e", 0.6373, 0.25, 0.1246], ["Se", "2e", 0.8247, 0.25, 0.7246]]}}, "values": {"formation_energy_eV_per_atom": -0.512, "energy_above_hull_meV_per_atom": 199, "cohesive_energy_eV_per_atom": 3.84, "band_gap_eV": 0.0, "states_at_fermi_level_per_eV_per_atom": 0.14, "unenhanced_sommerfeld_coefficient_mJ_per_K2_per_mol_of_atoms": 0.34, "density_g_per_cm3": 5.07, "volume_Å3_per_atom": 14.29, "magnetic_order": "none", "dimensions_of_bonding": 2, "is_polar": false, "nearest_neighbours_Å": {"V–H": 1.82, "V–Se": 2.39}, "neighbours": {"V": "3 H (1 at 1.82 and 2 at 1.87 Å), 3 Se (1 at 2.39 and 2 at 2.45 Å) and 2 V at 2.66 Å", "H": "3 V (1 at 1.82 and 2 at 1.87 Å)", "Se": "3 V (1 at 2.39 and 2 at 2.45 Å)"}, "lowest_mixture_of_other_formulas": [{"formula": "VSe", "space_group": "P6_3/mmc", "share_of_atoms": 0.667, "formation_energy_eV_per_atom": -1.064, "structure_is_from": "the Materials Project"}, {"formula": "H2", "space_group": "I4/mmm", "share_of_atoms": 0.333, "formation_energy_eV_per_atom": -0.004, "structure_is_from": "the Materials Project"}], "energy_above_that_mixture_meV_per_atom": 199}, "notes_on_the_results": {"notes": ["The states at the Fermi level are averaged over about 0.1 eV. Its bands overlap so little that this average may be what gives it most of them, so they and the Sommerfeld coefficient are only rough.", "Through its 3 H and 3 Se, V shares edges with 6 V.", "The strongest bonds, judged by their lengths, form layers, and the shortest contact between those is H–Se at 3.56 Å. Between atoms other than H it is Se–Se at 3.70 Å.", "No lower state came from starting with parallel or opposed spins.", "It has no gap, as the valence and conduction bands overlap, by at least 0.12 eV.", "Its bands, in r²SCAN+rVV10, touch or overlap only slightly, and that functional can close a real gap."]}, "run_times": {"relaxation_and_ground_state": ["The learned potential PET-OMat, first guess at the structure, which DFT may not use (6 atoms): 10 s on 4 vCPUs (Intel Xeon).", "r²SCAN+rVV10 single point, 3 runs (6 atoms): from 9 s (400 k-points, light settings) to 13 s (100 k-points, spin-polarised) on 4 vCPUs (Intel Xeon), summing to 32 s.", "r²SCAN+rVV10 single point, 8 runs (spin-polarised, light settings): from 7 s to 19 s (both of those: 6 atoms, 400 k-points) on 16 vCPUs (Intel Xeon), summing to 92 s.", "r²SCAN+rVV10 relaxation, 3 runs (6 atoms): from 12 s (384 k-points, 8 steps) to 16 s (1,008 k-points, 5 steps) on 16 vCPUs (Intel Xeon), summing to 42 s.", "r²SCAN+rVV10 single point with band energies, 2 runs (6 atoms, 490 k-points): 13 s (bands at 692 k-points) and 15 s (bands at 2,391 k-points) on 16 vCPUs (Intel Xeon).", "r²SCAN+rVV10 single point with band energies (6 atoms, 490 k-points, bands at 45 k-points): 14 s on 4 vCPUs (Intel Xeon).", "Together these used 47 vCPU-minutes."]}}